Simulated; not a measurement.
{"formula": "FeCo2Pt6", "space_group": "C2/m", "property": "orbital make-up of the electronic states", "method": {"name": "r²SCAN, with Löwdin's projections of the states", "program": "our DFT code", "known_error": "In our tests on 61 crystals, our DFT code and VASP agreed within 0.05 eV on a centre and 1 point on a share nine times in ten, but another choice of orbitals often changes a share by 10 to 60% of itself, and typically moves a centre by 0.1 eV, or by 0.3 for an early metal's d and 0.7 for a metal's p."}, "notes": ["Our DFT code projects the states on free atoms' orbitals, made orthogonal by Löwdin's method, and our own script averages over energy, so counts and shares are approximate.", "A shell's centre is the mean energy of the middle 80% of its filled states, over all its element's atoms, and its marks are the means around their 10% and 90% points. Its count includes its share of the bonds, so a formally empty shell has one too.", "Energies are from the Fermi level, and states are counted down to −12 eV. A shell may have gaps between its marks, so its centre is a mean and needn't be a level. Weight in a distant band can pull a mark far out, and the centre too.", "Densities of states are of both spins, and are converged to about 5%, except beside narrow peaks and in dips. Those at the Fermi level are averaged over about 0.1 eV, so beside a steep edge they take in its tail.", "The rest of the states lies in shells that aren't named, such as most elements' outer s, or in no orbital, as between the atoms. Most metals' empty p shells aren't projected on, so their neighbours' counts and shares take in part of that weight.", "These states are calculated without spin–orbit coupling, which would split Pt 5d.", "The remaining notes are on the crystal's structure and ground state.", "r²SCAN puts the magnetic metals Cr, Fe and Co too low in energy beside many of their compounds, so one that has been made can seem unstable, most of all where that element is among its competing phases.", "r²SCAN can give a metal moments that are too large, or that the real one lacks, and can choose the wrong order."], "caution": "The crystal's structure or ground state is in some doubt; see the notes after the results.", "values": {"filled_shells": {"Fe 3d": {"electrons_per_atom": 6.4, "centre_eV": -3.83, "lower_mark_eV": -5.9, "upper_mark_eV": -1.2}, "Co 3d": {"electrons_per_atom": 7.6, "centre_eV": -2.7, "lower_mark_eV": -5.1, "upper_mark_eV": -0.6}, "Pt 5d": {"electrons_per_atom": 9.0, "centre_eV": -3.63, "lower_mark_eV": -6.2, "upper_mark_eV": -1.0}}, "states_at_the_fermi_level_per_eV_per_atom": 0.67, "mean_states_per_eV_per_atom_in_ranges_from_the_fermi_level": {"−1.5 to 0 eV": 1.11, "−0.3 to 0 eV": 0.74, "0 to 0.3 eV": 0.61, "0 to 1.5 eV": 0.85}, "shares_at_the_fermi_level_percent": {"Pt 5d": 50, "Co 3d": 29, "Fe 3d": 8, "the rest": 13}, "states_at_the_fermi_level_per_eV_per_atom_of_its_element": {"Fe 3d": 0.5, "Co 3d": 0.88, "Pt 5d": 0.5}}, "structure": {"cell": {"a": 8.561, "b": 3.867, "c": 8.148, "beta": 108.13}, "sites": [["Fe", "2a", 0, 0, 0], ["Co", "4i", 0.3323, 0, 0.7802], ["Pt", "4i", -0.0003, 0, 0.6793], ["Pt", "4i", 0.3333, 0, 0.4455], ["Pt", "4i", 0.3371, 0, 0.1031]], "relaxed_in": "r²SCAN", "starting_structure": "a calculated one from the Alexandria database"}, "ground_state": {"method": "r²SCAN", "program": "our DFT code", "energy_above_hull_meV_per_atom": 43, "magnetic_order": "ferromagnetic"}, "notes_on_the_results": {"notes": ["Within 1.5 eV of the Fermi level the density of states, per eV and atom and averaged over about 0.1 eV, is highest (1.47) at −1.20 eV. Within 1.5 eV of the Fermi level it is lowest (0.59) at the upper end of that range.", "The remaining notes are on the crystal's structure and ground state.", "The crystal lies 43 meV per atom above another structure of this formula, one built by analogy with a form of Co₂NiPt₆, in space group Fmmm."]}, "run_times": {"this_property": ["Our DFT code, r²SCAN single point with density of states (9 atoms, 500 k-points, 3,249-point k-mesh for the density of states, spin-polarised): 6.2 min on 16 vCPUs (Intel Xeon)."]}}